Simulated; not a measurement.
{"formula": "Tl3PmDy2S6", "space_group": "C2/m", "property": "refractive index and optical absorption", "method": {"name": "r²SCAN+rVV10 by independent particles, moved to HSE06's gap, without excitons, local fields, phonons or spin–orbit coupling", "program": "our DFT code", "known_error": "We have no test with 4f electrons held in the core, and in our tests on 54 other crystals with direct gaps over 1.2 eV, it missed the refractive index measured below the gap by 3% on average."}, "notes": ["If p, d or f levels of Tl form a band edge, spin–orbit coupling mixes them, which can brighten a weak or forbidden transition, though not one that parity forbids, and can shrink the spread between polarisations. The 4f electrons of Pm and Dy are held in the core, so every transition from or to them is missing, and the real crystal can absorb light below these onsets.", "The onsets share the error of HSE06's gap. In our tests on six semiconductors with 4f electrons in the core, HSE06's gap was narrower than the measured one, mostly an edge of absorption, by 0.35 eV on average and by up to 0.6.", "Coordinates of k are in the reciprocal axes of the conventional cell.", "The remaining notes are on the crystal's structure and ground state.", "Pm and Dy are calculated as trivalent, with their 4f electrons held in the core, so those moments and levels are left out. Their PAW files are pslibrary's, regenerated with an added f projector that was set by agreement with VASP.", "The gap in r²SCAN+rVV10 is typically 20 to 30% too narrow, by our tests.", "The ground state's values with spin–orbit coupling are our DFT code's without it, plus the changes that VASP finds in r²SCAN, since our DFT code can't add it with our PAW files that hold 4f electrons in the core."], "caution": "Some of these results are doubtful; see the notes after them.", "values": {"refractive_index_at_long_wavelengths": 2.59, "electronic_permittivity": 6.73, "refractive_index_at_589_nm": 2.78, "refractive_index_at_589_nm_by_polarisation": {"along a": 2.75, "along b": 2.75, "perpendicular to the ab plane": 2.83}, "birefringence_at_long_wavelengths": 0.064, "birefringence_at_589_nm": 0.081, "abbe_number": null, "onset_of_direct_absorption_at_1_per_μm_eV": 3.1, "onset_above_band_gap_eV": 0.93, "onset_of_direct_absorption_at_10_per_μm_eV": 3.68, "direct_absorption_at_589_nm_per_μm": 0, "efficiency_of_an_ideal_solar_cell_0.5_μm_thick_by_direct_absorption_percent": 2.4}, "structure": {"cell": {"a": 6.976, "b": 12.08, "c": 7.804, "beta": 107.33}, "sites": [["Tl", "2a", 0, 0, 0], ["Tl", "4g", 0, 0.3346, 0], ["Pm", "2d", 0, 0.5, 0.5], ["Dy", "4h", 0, 0.1667, 0.5], ["S", "4i", 0.226, 0, 0.7007], ["S", "8j", 0.238, 0.3295, 0.7024]], "relaxed_in": "r²SCAN+rVV10", "starting_structure": "a calculated one from the Alexandria database"}, "ground_state": {"method": "r²SCAN+rVV10", "program": "our DFT code", "energy_above_hull_meV_per_atom": 2, "magnetic_order_without_4f_moments": "none"}, "notes_on_the_results": {"notes": ["Every transition is moved up by 0.38 eV, which makes the least direct gap 2.56 eV, as in HSE06. The band gap in HSE06 is 2.17 eV, and without phonons nothing is absorbed between the two.", "The transition across r²SCAN+rVV10's least direct gap, at the zone-boundary point k = (0, 0, 0.5), is weak: its Kane energy 2|p|²/m is 0.04 eV, as a mean over polarisations. The first transition at that point whose mean Kane energy is 1 eV or more lies 1.68 eV higher.", "Direct absorption that is under 1 per μm, but can still matter in a thick piece, begins at the least direct gap of 2.56 eV.", "Some polarisation reaches 1 per μm at 3.08 eV, and at 3.19 eV all of them do, a spread of 0.11 eV. The first polarisation lies nearly perpendicular to the ab plane and the last along b, 90° apart.", "Up to 10 eV, the mean ε₂, smoothed by 0.1 eV, has peaks of 14 at 4.5 eV, 14 at 5.1 eV and 3.6 at 8.0 eV.", "The mean index rises by 0.1613 from 656 to 486 nm, for an Abbe number of 11.0, which doesn't count, since the crystal absorbs at or near those wavelengths.", "Sunlight (AM1.5G) offers 11.1 mA/cm² above the band gap of 2.17 eV, of which a film 500 nm thick on a mirror, with no reflection at its front, absorbs 1.4 by direct transitions. With only the radiative loss of a perfect absorber with that gap, a film's efficiency would be 2.4%. With so indirect a gap a real film also absorbs with a phonon's help, as silicon does, and could be far more efficient.", "Spin–orbit coupling, which is left out, narrows the least direct gap by an estimated 0.18 eV, and may move the onsets by as much."]}, "run_times": {"this_property": ["Our DFT code, HSE06 single point with band energies (12 atoms, 30 k-points, bands at 6 k-points): 3.5 min on 16 vCPUs (Intel Xeon).", "Our DFT code, r²SCAN+rVV10 single point with independent-particle optics (12 atoms, 63 k-points, 126 bands, k·p interpolation between the k-points): 2.1 min on 4 vCPUs (Intel Xeon).", "Our DFT code, r²SCAN+rVV10 single point with independent-particle optics (12 atoms, 63 k-points, 1 k-point for the optics, 37 empty bands): 42 s on 4 vCPUs (Intel Xeon).", "Together these used 68 vCPU-minutes."]}}